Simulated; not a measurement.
{"formula": "NaSbTeS", "space_group": "R3m", "property": "relaxed structure and formation energy", "method": {"name": "r²SCAN+rVV10", "program": "dft"}, "notes": ["A learned potential took the relaxation's first steps, and DFT finished it. No distortion of lower symmetry was looked for, except any that an order of spins or orbitals brings, so the crystal may be unstable against one.", "The values with spin–orbit coupling rest on a further run, with no atom moved. All the others leave it out.", "The hull is built from a list of measured and predicted phases of these elements, in the same method. Most of those were relaxed by a learned potential and then loosely by DFT, which in a few left the potential's cell as it was.", "The formation energy is relative to bcc Na, rhombohedral Sb, trigonal Te and orthorhombic S₈.", "Our list of phases has no other structure of this formula, so none was compared.", "The gap in r²SCAN+rVV10 is typically 20 to 30% too narrow, by our tests.", "With spin–orbit coupling a gap in r²SCAN+rVV10 is usually too narrow, so it needn't be nearer the real one than the gap without."], "structure": {"cell": {"a": 4.162, "c": 21.269}, "sites": [["Na", "3a", 0, 0, 0], ["Sb", "3a", 0, 0, 0.4766], ["Te", "3a", 0, 0, 0.229], ["S", "3a", 0, 0, 0.7395]], "relaxed_in": "r²SCAN+rVV10", "before_relaxation": {"source": "a calculated one from the Alexandria database", "space_group": "R3m", "cell": {"a": 4.198, "c": 21.729}, "sites": [["Na", "3a", 0, 0, 0], ["Sb", "3a", 0, 0, 0.4756], ["Te", "3a", 0, 0, 0.2268], ["S", "3a", 0, 0, 0.74]]}}, "values": {"formation_energy_eV_per_atom": -0.632, "energy_above_hull_meV_per_atom": 41, "cohesive_energy_eV_per_atom": 3.01, "band_gap_eV": 1.35, "gap_is_direct": false, "least_direct_gap_eV": 1.66, "density_g_per_cm3": 4.75, "volume_Å3_per_atom": 26.59, "magnetic_order": "none", "formation_energy_with_spin_orbit_eV_per_atom": -0.622, "band_gap_with_spin_orbit_eV": 1.13, "least_direct_gap_with_spin_orbit_eV": 1.46, "dimensions_of_bonding": 3, "is_polar": true, "nearest_neighbours_Å": {"Sb–S": 2.83, "Na–S": 2.86, "Sb–Te": 3.02}, "neighbours": {"Na": "3 S at 2.86 Å and 3 Te at 3.27 Å [NaS₃Te₃ octahedron, angles 79 to 93°]", "Sb": "3 S at 2.83 Å and 3 Te at 3.02 Å [SbS₃Te₃ octahedron, angles 87 to 95°]", "Te": "3 Sb at 3.02 Å and 3 Na at 3.27 Å", "S": "3 Sb at 2.83 Å and 3 Na at 2.86 Å"}, "shortest_distances_of_other_pairs_Å": {"Na–Sb": 3.88}, "lowest_mixture_of_other_formulas": [{"formula": "NaSbS2", "space_group": "C2/c", "share_of_atoms": 0.5, "formation_energy_eV_per_atom": -0.813, "structure_is_from": "the Materials Project"}, {"formula": "NaSbTe2", "space_group": "R-3m", "share_of_atoms": 0.5, "formation_energy_eV_per_atom": -0.532, "structure_is_from": "the Materials Project"}], "energy_above_that_mixture_meV_per_atom": 41}, "notes_on_the_results": {"notes": ["Through its 3 Te and 3 S, Na shares edges with 6 Na and 6 Sb, and corners with 6 Sb. Through its 3 Te and 3 S, Sb shares edges with 6 Na and 6 Sb, and corners with 6 Na.", "No moments survive from a start with parallel spins.", "The band gap is indirect, from a point near k = (0.16, 0.16, 0) to the zone-boundary point k = (0, 0, 1.5). The least direct gap lies at a point near k = (0, 0.19, 0.45). Here k is in the reciprocal axes of the conventional cell."], "on_the_method": {"known_error": "On compounds with a large volume per atom in our tests, it missed measured formation enthalpies by 0.06 eV per atom and volumes by 1.7% on average. Its competing phases and elements may have used any of our builds. Put on one zero, their energies agreed within 0.13 meV per atom in nine of ten, but about one magnetic run in fifty ended in another state."}}, "run_times": {"relaxation_and_ground_state": ["The learned potential PET-MAD, first guess at the structure, which DFT may not use (4 atoms): 20 s on 4 vCPUs (Intel Xeon).", "r²SCAN+rVV10 single point, 3 runs (4 atoms): from 5 s (64 k-points) to 10 s (108 k-points, spin-polarised) on 4 vCPUs (Intel Xeon), summing to 24 s.", "r²SCAN+rVV10 relaxation (4 atoms, 108 k-points, 6 steps): 11 s on 4 vCPUs (Intel Xeon).", "r²SCAN+rVV10 single point with band energies, 2 runs (4 atoms, 108 k-points): 11 s (bands at 69 k-points) and 14 s (bands at 45 k-points) on 4 vCPUs (Intel Xeon).", "r²SCAN+rVV10+SOC single point with band energies (4 atoms, 64 k-points, bands at 11 k-points): 10 s on 4 vCPUs (Intel Xeon).", "r²SCAN+rVV10+SOC single point with band energies (4 atoms, 64 k-points, with a search for the band edges over many further k-points): 4 s on 16 vCPUs (AMD EPYC).", "Together these used 7.1 vCPU-minutes."]}}